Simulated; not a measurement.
{"formula": "Ti2Ta2Ir", "space_group": "I4/mmm", "property": "Mössbauer parameters", "of": {"nucleus": "193Ir"}, "method": {"name": "r²SCAN", "program": "dft", "known_error": "These runs use's own PAW data, which differ from the ground state's."}, "notes": ["Spin–orbit coupling is left out, which can move the gradients at and beside Ta and Ir. In our tests it moved some heavy elements' by next to nothing, and Bi's in Bi₂Se₃ by over half."], "structure": {"cell": {"a": 3.149, "c": 16.509}, "sites": [["Ti", "4e", 0, 0, 0.4059], ["Ta", "4e", 0, 0, 0.1979], ["Ir", "2a", 0, 0, 0]], "relaxed_in": "r²SCAN", "starting_structure": "a calculated one from the Alexandria database"}, "values": {"sites": {"Ir": {"isomer_shift_mm_per_s": 1.26, "quadrupole_splitting_mm_per_s": -3.68, "Vzz_1e21_V_per_m2": -23.9, "asymmetry": 0, "Vzz_axis": "along c"}}}, "ground_state": {"method": "r²SCAN", "program": "dft", "energy_above_hull_meV_per_atom": 66, "magnetic_order": "none"}, "notes_on_the_results": {"notes": ["The parameters are for atoms at rest. Velocities are for the γ ray of 73 keV. The splitting has the sign of eQVzz, for the ground level's tabulated quadrupole moment Q of +751 mb (Stone, IAEA, INDC(NDS)-0833, 2021).", "By Löwdin's projections in the DFT code, Ir's d orbitals hold 8.00 electrons, and dxy + dx²−y² − (dxz + dyz)/2 − dz² is 0.00, with z along the axis of Vzz. These counts move charge from anions to cations, so they compare only between sites with like neighbours, and to about 0.03 electron. A positive imbalance makes Vzz more positive, but uneven p orbitals, which aren't counted, often outweigh it.", "The isomer shift is against Ir metal, from the density at the nucleus by a straight line that is fitted to the measured shifts of 7 sites. So few sites make the known error itself unsure, and five of them are complex ions, which we calculated in salts of our own choice."]}, "run_times": {"this_property": ["r²SCAN single point with electric field gradients (5 atoms, 5,400 k-points): 50 s on 4 vCPUs (Intel Xeon).", "r²SCAN single point with electric field gradients on a coarser k-mesh as a check (5 atoms, 2,304 k-points): 24 s on 4 vCPUs (Intel Xeon).", "r²SCAN single point (5 atoms, 1,024 k-points): 11 s on 4 vCPUs (AMD EPYC).", "Together these used 5.7 vCPU-minutes."]}}